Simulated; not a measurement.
{"formula": "LaCrB4", "space_group": "Pbam", "property": "magnetic moments under pressure", "method": {"name": "r²SCAN, from cells of slightly less and more volume with the shape and atoms relaxed, at 0 K", "program": "dft", "known_error": "In our tests of r²SCAN on three strongly magnetic metals, the net moment's fall with pressure was within 12% of the measured one in two of them, but three times too small in YFe₂, and in 29 crystals whose d ln m/d ln V was 1 or more, another meta-GGA found no magnetic order in half, and typically differed by a factor of two in the rest."}, "notes": ["The remaining notes are on the crystal's structure and ground state.", "r²SCAN puts the magnetic metals Cr, Fe and Co too low in energy beside many of their compounds, so one that has been made can seem unstable, most of all where that element is among its competing phases.", "r²SCAN can give a metal moments that are too large, or that the real one lacks, and can choose the wrong order."], "structure": {"cell": {"a": 6.135, "b": 11.88, "c": 3.624}, "sites": [["La", "4g", 0.121, 0.152, 0], ["Cr", "4g", 0.1234, 0.4184, 0], ["B", "4h", 0.0238, 0.6854, 0.5], ["B", "4h", 0.1102, 0.5445, 0.5], ["B", "4h", 0.1458, 0.9669, 0.5], ["B", "4h", 0.2274, 0.8196, 0.5]], "relaxed_in": "r²SCAN", "starting_structure": "a guess, made by putting other elements into another crystal's structure, and relaxing or resizing it with learned potentials"}, "values": {"log_moment_slope_with_log_volume": 1.65, "hydrostatic_bulk_modulus_GPa": 177}, "ground_state": {"method": "r²SCAN", "program": "dft", "energy_above_hull_meV_per_atom": 39, "magnetic_order": "antiferromagnetic"}, "notes_on_the_results": {"notes": ["With 2% less and more volume (steps of 0.02 in ln V), and the shape and atoms relaxed, in the same magnetic order, the pressure changes by +3.70 and −3.40 GPa, which is a bulk modulus of 177 GPa. Each 1% of volume changes a by 0.32%, b by 0.32% and c by 0.36%.", "The integral of the spin density's size, which is 0.42 μB per atom, changes by −3.31% when squeezed and by +3.27% when stretched, so d ln m/d ln V is 1.65."]}, "run_times": {"this_property": ["r²SCAN relaxation in a fixed cell, 6 runs (24 atoms, 324 k-points, spin-polarised): from 2.0 min (3 steps) to 4.4 min (5 steps) on 16 vCPUs (Intel Xeon), summing to 17 min."]}}